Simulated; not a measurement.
{"formula": "FeAlO3", "space_group": "Pna2_1", "property": "band gap", "method": {"name": "HSE06, without phonons or spin–orbit coupling", "program": "dft", "known_error": "In our tests on 44 magnetic insulators of 3d metals, HSE06 missed the measured gap, mostly an edge of absorption, by 0.7 eV on average, and was usually too wide."}, "notes": ["The least direct gap is taken within one spin.", "HSE06's band edges were sought on its k-mesh, at points where the ground state's bands lie at or near their edges, and where its own levels pointed to a narrower gap. So a place that symmetry doesn't fix is usually taken from those bands, and is only rough.", "Excitations within a partly filled d shell can absorb light far below this gap.", "Coordinates of k are in the reciprocal axes of the conventional cell.", "The remaining notes are on the crystal's structure and ground state.", "r²SCAN+U can choose the wrong magnetic order, or give one to a crystal that really has none."], "values": {"band_gap_eV": 3.64, "gap_type": "between opposite spins", "valence_top_at": "Γ", "conduction_bottom_at": "near k = (0.4, 0, 0)", "least_direct_gap_eV": 3.83, "least_direct_gap_at": "Γ", "sizes_of_the_largest_moments_within_atomic_spheres_μB": {"Fe": 3.9}}, "structure": {"cell": {"a": 4.976, "b": 8.562, "c": 9.287}, "sites": [["Fe", "4a", 0.1662, 0.0317, 0], ["Fe", "4a", 0.1843, 0.3498, 0.2189], ["Al", "4a", 0.1674, 0.345, 0.7964], ["Al", "4a", 0.181, 0.663, 0.9941], ["O", "4a", -0.0007, 0.1751, 0.8555], ["O", "4a", 0.0008, 0.5103, 0.8701], ["O", "4a", 0.0134, 0.8208, 0.8823], ["O", "4a", 0.1466, 0.3334, 0.6041], ["O", "4a", 0.1639, 0.6687, 0.6272], ["O", "4a", 0.1648, 0.0062, 0.5995]], "relaxed_in": "r²SCAN+U (U = 2.5 eV on Fe)", "starting_structure": "a calculated one from the Materials Project"}, "ground_state": {"method": "r²SCAN+U", "program": "dft", "energy_above_hull_meV_per_atom": 21, "band_gap_eV": 2.6, "magnetic_order": "ferrimagnetic"}, "notes_on_the_results": {"notes": ["The valence top is in the spin of the negative moments, and the conduction bottom in the other.", "The remaining notes are on the crystal's structure and ground state.", "Its opposed Fe moments are equal, as in an antiferromagnet, and it counts as ferrimagnetic only because no symmetry relates their sites."]}, "run_times": {"this_property": ["HSE06 single point with band energies (40 atoms, 45 k-points, bands at 1 k-point, spin-polarised): 1.7 min on 32 vCPUs (AMD EPYC)."]}}